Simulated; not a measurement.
{"formula": "Mg(ClO4)2·2H2O", "space_group": "C2/m", "property": "electric field gradients and quadrupole couplings", "method": {"name": "r²SCAN+rVV10", "program": "dft", "known_error": "In our tests on 74 crystals, 83 quadrupole couplings of various elements lay typically 10% from the measured ones, and within 25% four times in five, though small ones can be far off."}, "notes": ["The gradients are for atoms at rest. Vzz is the tensor's principal value of largest size. A coupling is the size of eQVzz/h, for the isotope's tabulated quadrupole moment Q (Stone, IAEA, INDC(NDS)-0833, 2021). A site's number counts its element's sites in the structure's order.", "Our tests had no ²H. Where water or a CH₃, NH₃ or NH₄ group turns, a measured coupling is an average, and can be far smaller.", "The remaining notes are on the crystal's structure and ground state.", "The gap in r²SCAN+rVV10 is typically 20 to 30% too narrow, by our tests."], "values": {"sites": {"Mg": {"Vzz_1e21_V_per_m2": -1.69, "asymmetry": 0.01, "isotope": "25Mg", "quadrupole_coupling_size_MHz": 8.12, "highest_NQR_line_MHz": 2.43}, "H": {"Vzz_1e21_V_per_m2": 4.16, "asymmetry": 0.13, "isotope": "2H", "quadrupole_coupling_size_MHz": 0.287, "highest_NQR_line_MHz": 0.225}, "Cl": {"Vzz_1e21_V_per_m2": -2.03, "asymmetry": 0.46, "Vzz_axis": "at 16° to its shortest bond (to O)", "isotope": "35Cl", "quadrupole_coupling_size_MHz": 4.01, "highest_NQR_line_MHz": 2.07}, "O1": {"Vzz_1e21_V_per_m2": -16.8, "asymmetry": 0.65, "isotope": "17O", "quadrupole_coupling_size_MHz": 10.4, "highest_NQR_line_MHz": 2.92}, "O2": {"Vzz_1e21_V_per_m2": 19.2, "asymmetry": 0.01, "isotope": "17O", "quadrupole_coupling_size_MHz": 11.9, "highest_NQR_line_MHz": 3.57}, "O3": {"Vzz_1e21_V_per_m2": 19.3, "asymmetry": 0.01, "isotope": "17O", "quadrupole_coupling_size_MHz": 12.0, "highest_NQR_line_MHz": 3.59}, "O4": {"Vzz_1e21_V_per_m2": 20.0, "asymmetry": 0.03, "isotope": "17O", "quadrupole_coupling_size_MHz": 12.4, "highest_NQR_line_MHz": 3.72}}}, "structure": {"cell": {"a": 13.952, "b": 5.232, "c": 5.235, "beta": 108.26}, "sites": [["Mg", "2a", 0, 0, 0], ["H", "8j", 0.1539, 0.1484, 0.8249], ["Cl", "4i", 0.3754, 0, 0.6743], ["O", "4i", 0.1207, 0, 0.8675], ["O", "4i", 0.3243, 0, 0.8736], ["O", "4i", 0.3062, 0, 0.4061], ["O", "8j", 0.0598, 0.2756, 0.2922]], "relaxed_in": "r²SCAN+rVV10", "starting_structure": "a measured one from the Crystallography Open Database"}, "ground_state": {"method": "r²SCAN+rVV10", "program": "dft", "energy_above_hull_meV_per_atom": 48, "magnetic_order": "none"}, "notes_on_the_results": {"notes": ["By Löwdin's projections, Cl's p orbital along the axis of Vzz holds 1.00 electrons, and the two across it 1.00 each on average. These counts move charge from anions to cations, so they compare only between sites with like neighbours, and to about 0.03 electron. In our tests an imbalance of under 0.2 electron followed the gradient poorly.", "The remaining notes are on the crystal's structure and ground state.", "Its volume ends 6% smaller than in the measured structure from which it began. The calculation leaves out thermal and zero-point expansion."]}, "run_times": {"this_property": ["r²SCAN+rVV10 single point with electric field gradients (17 atoms, 200 k-points): 7 s on 16 vCPUs (AMD EPYC).", "r²SCAN+rVV10 single point (17 atoms, 200 k-points): 8 s on 16 vCPUs (AMD EPYC).", "Together these used 4.0 vCPU-minutes."]}}